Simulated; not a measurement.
{"formula": "TiCo4Ga5", "space_group": "P4/mmm", "property": "magnetic moments under pressure", "method": {"name": "r²SCAN, from cells of slightly less and more volume with the shape and atoms relaxed, at 0 K", "program": "dft", "known_error": "In our tests of r²SCAN on three strongly magnetic metals, the net moment's fall with pressure was within 12% of the measured one in two of them, but three times too small in YFe₂, and in 29 crystals whose d ln m/d ln V was 1 or more, another meta-GGA found no magnetic order in half, and typically differed by a factor of two in the rest."}, "notes": ["The remaining notes are on the crystal's structure and ground state.", "r²SCAN puts the magnetic metals Cr, Fe and Co too low in energy beside many of their compounds, so one that has been made can seem unstable, most of all where that element is among its competing phases.", "r²SCAN can give a metal moments that are too large, or that the real one lacks, and can choose the wrong order."], "caution": "The crystal's structure or ground state is in some doubt; see the notes after the results.", "structure": {"cell": {"a": 2.849, "c": 15.3}, "sites": [["Ti", "1a", 0, 0, 0], ["Co", "2g", 0, 0, 0.2188], ["Co", "2g", 0, 0, 0.4065], ["Ga", "1d", 0.5, 0.5, 0.5], ["Ga", "2h", 0.5, 0.5, 0.1243], ["Ga", "2h", 0.5, 0.5, 0.3122]], "relaxed_in": "r²SCAN", "starting_structure": "a calculated one from the Alexandria database"}, "values": {"log_moment_slope_with_log_volume": 3.19, "hydrostatic_bulk_modulus_GPa": 162}, "ground_state": {"method": "r²SCAN", "program": "dft", "energy_above_hull_meV_per_atom": 80, "magnetic_order": "antiferromagnetic"}, "notes_on_the_results": {"notes": ["With 2% less and more volume (steps of 0.02 in ln V), and the shape and atoms relaxed, in the same magnetic order, the pressure changes by +3.41 and −3.08 GPa, which is a bulk modulus of 162 GPa. Each 1% of volume changes a by 0.33% and c by 0.35%.", "The integral of the spin density's size, which is 0.37 μB per atom, changes by −6.30% when squeezed and by +6.47% when stretched, so d ln m/d ln V is 3.19.", "The remaining notes are on the crystal's structure and ground state.", "In its magnetic order, a distortion strains the crystal by up to 1.2%, which is averaged out in the structure that is given."]}, "run_times": {"this_property": ["r²SCAN relaxation in a fixed cell, 6 runs (20 atoms, 364 k-points, spin-polarised): from 46 s (2 steps) to 1.8 min (3 steps) on 16 vCPUs (Intel Xeon), summing to 7.8 min."]}}